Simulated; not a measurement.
{"formula": "ThCr2Si2", "space_group": "I4/mmm", "property": "electric field gradients and quadrupole couplings", "method": {"name": "r²SCAN", "program": "dft", "known_error": "In our tests on 74 crystals, none a known magnet or with a U, 83 quadrupole couplings lay typically 10% from the measured ones, but small ones can be far off, and in four salts with nearly degenerate d orbitals Fe's Mössbauer splittings were mostly 1.6 to 3 times too large."}, "notes": ["The gradients are for atoms at rest. Vzz is the tensor's principal value of largest size. A coupling is the size of eQVzz/h, for the isotope's tabulated quadrupole moment Q (Stone, IAEA, INDC(NDS)-0833, 2021).", "Spin–orbit coupling is left out, which can move the gradients at and beside Th. In our tests it moved some heavy elements' by next to nothing, and Bi's in Bi₂Se₃ by over half.", "We haven't compared a gradient at Th with measurement, so the known error doesn't cover it.", "The gradients are those of the magnetic state, whose order, uneven filling of the orbitals or slight distortion can give a site a gradient or an asymmetry that the structure's symmetry forbids. Where it makes a site's atoms differ, the largest is given. An NQR line leaves out the hyperfine field of that order, which would split it.", "The remaining notes are on the crystal's structure and ground state.", "r²SCAN can give a metal moments that are too large, or that the real one lacks, and can choose the wrong order.", "r²SCAN's large moments on Cr made several metals' volumes over 5% too large in our tests."], "caution": "Some of these results are doubtful; see the notes after them.", "values": {"sites": {"Th": {"Vzz_1e21_V_per_m2": -5.49, "asymmetry": 0.0, "isotope": "229Th", "quadrupole_coupling_size_MHz": 413, "highest_NQR_line_MHz": 124}, "Cr": {"Vzz_1e21_V_per_m2": 1.83, "asymmetry": 0.0, "Vzz_axis": "along c", "isotope": "53Cr", "quadrupole_coupling_size_MHz": 6.63, "highest_NQR_line_MHz": 3.32}, "Si": {"Vzz_1e21_V_per_m2": 2.78, "asymmetry": 0.0}}}, "structure": {"cell": {"a": 4.141, "c": 10.472}, "sites": [["Th", "2a", 0, 0, 0], ["Cr", "4d", 0, 0.5, 0.25], ["Si", "4e", 0, 0, 0.3845]], "relaxed_in": "r²SCAN", "starting_structure": "a calculated one from the Materials Project"}, "ground_state": {"method": "r²SCAN", "program": "dft", "energy_above_hull_meV_per_atom": 0, "magnetic_order": "antiferromagnetic"}, "notes_on_the_results": {"notes": ["By Löwdin's projections, Cr's d orbitals hold 5.03 electrons, and dxy + dx²−y² − (dxz + dyz)/2 − dz² is +0.06, with z along the axis of Vzz. These counts move charge from anions to cations, so they compare only between sites with like neighbours, and to about 0.03 electron. A positive imbalance makes Vzz more positive, but uneven p orbitals, which aren't counted, often outweigh it.", "At Th and Si, a coarser mesh of k-points may change the gradient by up to a quarter, or by 0.04 × 10²¹ V/m² where it is small."]}, "run_times": {"this_property": ["r²SCAN single point with electric field gradients (5 atoms, 4,608 k-points, spin-polarised): 33 s on 16 vCPUs (AMD EPYC).", "r²SCAN single point with electric field gradients (5 atoms, 2,025 k-points, spin-polarised): 78 s on 4 vCPUs (AMD EPYC).", "r²SCAN single point (5 atoms, 972 k-points, spin-polarised): 50 s on 4 vCPUs (AMD EPYC).", "Together these used 17 vCPU-minutes."]}}